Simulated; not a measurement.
{"formula": "BaAuGa11", "space_group": "C2/m", "property": "relaxed structure and formation energy", "method": {"name": "r²SCAN", "program": "dft", "known_error": "On alloys and other crystals with few anions or none in our tests, it missed measured formation enthalpies by 0.05 eV per atom and volumes by 1.5% on average. Its competing phases and elements may have used any of our builds. Put on one zero, their energies agreed within 0.13 meV per atom in nine of ten, but about one magnetic run in fifty ended in another state."}, "notes": ["The values with spin–orbit coupling rest on a further run, with no atom moved. All the others leave it out.", "The hull is built from a list of measured and predicted phases of these elements, in the same method. Most of those were relaxed by a learned potential and then loosely by DFT, which in a few left the potential's cell as it was.", "In our tests the cohesive energies of 22 transition metals missed by 0.4 eV per atom on average, and a compound carries its elements' errors in proportion.", "The states at the Fermi level are averaged over about 0.1 eV.", "A label such as Ga1 counts that element's sites, in the structure's order.", "The formation energy is relative to bcc Ba, fcc Au and α-Ga.", "Our list of phases has no other structure of this formula, so none was compared."], "structure": {"cell": {"a": 5.292, "b": 12.627, "c": 8.167, "beta": 109.32}, "sites": [["Ba", "2a", 0, 0, 0], ["Au", "2d", 0, 0.5, 0.5], ["Ga", "2c", 0, 0, 0.5], ["Ga", "4e", 0.25, 0.25, 0], ["Ga", "8j", 0.1245, 0.3858, 0.2407], ["Ga", "8j", 0.1799, 0.1789, 0.3655]], "relaxed_in": "r²SCAN", "before_relaxation": {"source": "a calculated one from the Alexandria database", "space_group": "C2/m", "cell": {"a": 5.792, "b": 13.42, "c": 7.448, "beta": 112.34}, "sites": [["Ba", "2a", 0, 0, 0], ["Au", "2d", 0, 0.5, 0.5], ["Ga", "2c", 0, 0, 0.5], ["Ga", "4e", 0.25, 0.25, 0], ["Ga", "8j", 0.1116, 0.3911, 0.2209], ["Ga", "8j", 0.1797, 0.1801, 0.3601]]}}, "values": {"formation_energy_eV_per_atom": -0.1, "energy_above_hull_meV_per_atom": 158, "cohesive_energy_eV_per_atom": 2.92, "band_gap_eV": 0.0, "states_at_fermi_level_per_eV_per_atom": 0.34, "unenhanced_sommerfeld_coefficient_mJ_per_K2_per_mol_of_atoms": 0.8, "density_g_per_cm3": 7.1, "volume_Å3_per_atom": 19.81, "magnetic_order": "none", "formation_energy_with_spin_orbit_eV_per_atom": -0.103, "band_gap_with_spin_orbit_eV": 0.0, "states_at_fermi_level_with_spin_orbit_per_eV_per_atom": 0.34, "dimensions_of_bonding": 3, "is_polar": false, "nearest_neighbours_Å": {"Au–Ga": 2.65, "Ga–Ga": 2.65, "Ba–Ga": 3.42}, "neighbours": {"Ba": "16 Ga at 3.42 to 3.61 Å", "Au": "10 Ga (2 at 2.65, 4 at 2.81 and 4 at 2.82 Å)", "Ga1": "2 Au at 2.65 Å and 8 Ga (4 at 2.78 and 4 at 2.81 Å)", "Ga2": "10 Ga (6 at 2.65 to 2.86 and 4 at 3.22 to 3.25 Å) and 2 Ba at 3.42 Å [distorted icosahedron]", "Ga3": "8 Ga at 2.78 to 3.14 Å, 1 Au at 2.81 Å and 2 Ba at 3.53 and 3.54 Å", "Ga4": "12 Ga at 2.74 to 3.37 Å, 1 Au at 2.82 Å and 1 Ba at 3.61 Å"}, "lowest_mixture_of_other_formulas": [{"formula": "BaAuGa6", "space_group": "P4/mmm", "share_of_atoms": 0.615, "formation_energy_eV_per_atom": -0.42, "structure_is_from": "Alexandria"}, {"formula": "Ga", "share_of_atoms": 0.385}], "energy_above_that_mixture_meV_per_atom": 158}, "notes_on_the_results": {"notes": ["DFT reaches this structure both by itself and after a learned potential has taken the relaxation's first steps. No distortion of lower symmetry was looked for, except any that an order of spins or orbitals brings, so the crystal may be unstable against one.", "No moments survive from a start with parallel spins."]}, "run_times": {"relaxation_and_ground_state": ["The learned potential PET-MAD, first guess at the structure, which DFT may not use (13 atoms): 55 s on 4 vCPUs (AMD EPYC).", "r²SCAN single point, 4 runs (13 atoms): from 31 s (144 k-points, light settings) to 41 s (45 k-points, spin-polarised) on 4 vCPUs (Intel Xeon), summing to 2.4 min.", "r²SCAN single point, 4 runs (13 atoms): from 11 s (360 k-points) to 21 s (144 k-points, spin-polarised, light settings) on 16 vCPUs, summing to 55 s.", "r²SCAN relaxation, 5 runs (13 atoms): from 8 s (60 k-points, 5 steps) to 50 s (160 k-points, 9 steps) on 16 vCPUs, summing to 2.3 min.", "r²SCAN single point with band energies (13 atoms, 192 k-points, bands at 284 k-points): 17 s on 16 vCPUs (AMD EPYC).", "r²SCAN single point with density of states (13 atoms, 80 k-points, 640-point k-mesh for the density of states): 12 s on 16 vCPUs (AMD EPYC).", "r²SCAN+SOC single point with density of states (13 atoms, 80 k-points, 640-point k-mesh for the density of states): 1.8 min on 16 vCPUs (Intel Xeon).", "Together these used 1.7 vCPU-hours."]}}